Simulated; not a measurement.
{"formula": "Cs3Ac3USe8", "space_group": "R-3m", "property": "electric field gradients and quadrupole couplings", "method": {"name": "r²SCAN+rVV10", "program": "dft", "known_error": "In our tests on 74 crystals, none a known magnet or with a U, 83 quadrupole couplings lay typically 10% from the measured ones, but small ones can be far off, and in four salts with nearly degenerate d orbitals Fe's Mössbauer splittings were mostly 1.6 to 3 times too large."}, "notes": ["The gradients are for atoms at rest. Vzz is the tensor's principal value of largest size. A coupling is the size of eQVzz/h, for the isotope's tabulated quadrupole moment Q (Stone, IAEA, INDC(NDS)-0833, 2021). A site's number counts its element's sites in the structure's order.", "Spin–orbit coupling is left out, which can move the gradients at and beside U. In our tests it moved some heavy elements' by next to nothing, and Bi's in Bi₂Se₃ by over half.", "We haven't compared a gradient at Ac with measurement, so the known error doesn't cover it.", "The remaining notes are on the crystal's structure and ground state.", "A partly filled 5f shell has several states in r²SCAN, and a calculation can end in one that is up to 0.1 eV per atom above the lowest, with another gap and another ranking of the magnetic orders.", "The ground state's moments on uranium are the spins alone, without the orbital moments that spin–orbit coupling brings. The real moments on uranium, and their order, may be quite different, or they may vanish.", "r²SCAN puts the filled 5f levels of uranium too high and the empty ones too low, so the real gap may be much wider than r²SCAN's.", "r²SCAN+rVV10 can choose the wrong magnetic order, or give one to a crystal that really has none."], "structure": {"cell": {"a": 9.008, "c": 25.296}, "sites": [["Cs", "9d", 0.5, 0, 0.5], ["Ac", "9e", 0.5, 0, 0], ["U", "3a", 0, 0, 0], ["Se", "6c", 0, 0, 0.2669], ["Se", "18h", 0.1548, 0.8452, 0.0621]], "relaxed_in": "r²SCAN+rVV10", "starting_structure": "a calculated one from the Alexandria database"}, "values": {"sites": {"Cs": {"Vzz_1e21_V_per_m2": -9.74, "asymmetry": 0.16, "Vzz_axis": "along c", "isotope": "133Cs", "quadrupole_coupling_size_MHz": 0.808, "highest_NQR_line_MHz": 0.173}, "Ac": {"Vzz_1e21_V_per_m2": 16.1, "asymmetry": 0.26}, "U": {"Vzz_1e21_V_per_m2": null}, "Se1": {"Vzz_1e21_V_per_m2": 2.09, "asymmetry": 0.03}, "Se2": {"Vzz_1e21_V_per_m2": 2.17, "asymmetry": 0.63}}}, "ground_state": {"method": "r²SCAN+rVV10", "program": "dft", "energy_above_hull_meV_per_atom": 33, "magnetic_order": "antiferromagnetic", "kind_of_order_is_decided_in_this_method": false}, "notes_on_the_results": {"notes": ["In 10²¹ V/m², Vzz comes out as +9.16 (asymmetry 0.15) at U. That isn't given as a value, since the f shell may be partly filled, and this calculation can't be relied on for which of its orbitals are filled.", "The gradients are those of the magnetic state, whose order, uneven filling of the orbitals or slight distortion can give a site a gradient or an asymmetry that the structure's symmetry forbids. Where it makes a site's atoms differ, the largest is given. Vzz runs from +15.5 to +16.1 at Ac, from +8.08 to +9.16 at U and from +1.64 to +2.17 at Se2. An NQR line leaves out the hyperfine field of that order, which would split it."]}, "run_times": {"this_property": ["r²SCAN+rVV10 single point with electric field gradients, with its SCF unconverged, 2 runs (30 atoms, 32 k-points, spin-polarised): 22 to 53 min each on 16 vCPUs (Intel Xeon).", "r²SCAN+rVV10 single point with electric field gradients (30 atoms, 32 k-points, spin-polarised): 41 min on 32 vCPUs (Intel Xeon).", "Together these used 42 vCPU-hours."]}}